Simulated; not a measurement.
{"formula": "K3CeCd2O6", "space_group": "C2/m", "property": "magnetic ground state among collinear orders", "method": {"name": "r²SCAN", "program": "dft", "known_error": "On insulators without a U in our tests, it told rightly whether a magnet has a net moment or is an antiferromagnet in 124 of 135, missed measured ordered moments by 0.4 μB on average, and gave an order to 9 of 22 that really have none. Its competing phases and elements may have used any of our builds. Put on one zero, their energies agreed within 0.13 meV per atom in nine of ten, but about one magnetic run in fifty ended in another state."}, "notes": ["The moments are spins alone, and a site's is that within a sphere whose radius is about 0.4 of its atom's shortest bond.", "A label such as O1 counts that element's sites, in the structure's order.", "By the formula's charges, its anions' p bands have holes, which r²SCAN tends to spread too far. A real crystal would probably trap those, on single anions or between two, and so have a wider gap."], "caution": "Some of these results are doubtful; see the notes after them.", "values": {"magnetic_order": "ferromagnetic", "kind_of_order_is_decided_in_this_method": false, "net_moment_μB_per_formula_unit": 1.0, "magnetisation_T": 0.062, "site_moments_μB": {"Ce": -0.03, "Cd": 0.05, "O1": 0.15, "O2": [0.19, 0.14]}, "list_of_orders_from_another_structure_or_filling": [{"order": "parallel spins", "energy_meV_per_magnetic_atom": 0}, {"order": "spins opposed in none of the O2–O2 pairs at 3.15 Å and all of the O1–O1 pairs at 4.13 Å", "energy_meV_per_magnetic_atom": 0.2}, {"order": "spins opposed in 3/4 of the O2–O2 pairs at 3.15 Å and all of the O1–O1 pairs at 4.13 Å (0.2 μB on only 1/3 of the O)", "energy_meV_per_magnetic_atom": 4.9}]}, "structure": {"cell": {"a": 5.873, "b": 10.415, "c": 6.468, "beta": 106.74}, "sites": [["K", "2a", 0, 0, 0], ["K", "4g", 0, 0.325, 0], ["Ce", "2d", 0, 0.5, 0.5], ["Cd", "4h", 0, 0.1658, 0.5], ["O", "4i", 0.2484, 0, 0.7031], ["O", "8j", 0.2334, 0.3386, 0.6938]], "relaxed_in": "r²SCAN", "starting_structure": "a calculated one from the Alexandria database"}, "ground_state": {"method": "r²SCAN", "program": "dft", "energy_above_hull_meV_per_atom": 66}, "notes_on_the_results": {"notes": ["By their coarse meshes of k-points, the list's energies can be several meV off.", "The runs in the list of orders had another structure, spin state or filling of the orbitals than the ground state, so their energies don't measure the coupling of its spins.", "The magnetic order is undecided, since an order that lay near or below parallel spins in rougher runs has no final run on this structure. The values are for the lowest that has one.", "This is the lowest state found from 19 collinear starts. The list's distances and energies, per O, are from rougher runs with fewer k-points, on the structure to which parallel spins first relaxed. With the two compared states relaxed and with the full k-points, the best other state (spins opposed in 3/4 of the O2–O2 pairs at 3.15 Å and all of O1–O1 at 4.13 Å) lies 1.5 meV per O higher. The list leaves out the state without moments, which lies at +16.2.", "Parallel spins end 6.7 meV per O lower from a later start than from their first one, which may come from another structure, other moments or another filling of the orbitals.", "A distortion to a lower symmetry strains the crystal by up to 2.3% and shifts atoms by up to 0.08 Å, which is averaged out in the structure that is given.", "Another order, which lay 0.2 meV per O above parallel spins in the rougher runs, has no final run on this state's structure. So their lead may be smaller."]}}